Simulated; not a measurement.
{"formula": "Sc2Pd", "space_group": "Fd-3m", "property": "relaxed structure and formation energy", "method": {"name": "r²SCAN", "program": "dft", "known_error": "On alloys and other crystals with few anions or none in our tests, it missed measured formation enthalpies by 0.05 eV per atom and volumes by 1.5% on average. Its competing phases and elements may have used one too. Put on one zero, their energies agreed within 0.13 meV per atom in nine of ten, but about one magnetic run in fifty ended in another state."}, "notes": ["A learned potential took the relaxation's first steps, and DFT finished it. No distortion of lower symmetry was looked for, except any that an order of spins or orbitals brings, so the crystal may be unstable against one.", "The hull is built from a list of measured and predicted phases of these elements, in the same method. Most of those were relaxed by a learned potential and then loosely by DFT, which in a few left the potential's cell as it was.", "In our tests the cohesive energies of 22 transition metals missed by 0.4 eV per atom on average, and a compound carries its elements' errors in proportion.", "The states at the Fermi level are averaged over about 0.1 eV.", "A label such as Sc1 counts that element's sites, in the structure's order."], "caution": "Some of these results are doubtful; see the notes after them.", "values": {"formation_energy_eV_per_atom": -0.662, "energy_above_hull_meV_per_atom": 0, "cohesive_energy_eV_per_atom": 4.71, "band_gap_eV": 0.0, "states_at_fermi_level_per_eV_per_atom": 0.73, "unenhanced_sommerfeld_coefficient_mJ_per_K2_per_mol_of_atoms": 1.73, "density_g_per_cm3": 5.41, "volume_Å3_per_atom": 20.09, "magnetic_order": "none", "dimensions_of_bonding": 3, "is_polar": false, "nearest_neighbours_Å": {"Sc–Pd": 2.74}, "neighbours": {"Sc1": "6 Pd at 2.74 Å and 6 Sc at 3.24 Å [icosahedron]", "Sc2": "4 Pd (2 at 2.84 and 2 at 3.23 Å, the nearest two 168° apart) and 10 Sc (6 at 3.24 and 4 at 3.32 Å)", "Pd": "9 Sc (3 at 2.74, 3 at 2.84 and 3 at 3.23 Å) and 3 Pd at 3.15 Å [icosahedron]"}, "lowest_mixture_of_other_formulas": [{"formula": "Sc5Pd2", "space_group": "Cccm", "share_of_atoms": 0.778, "formation_energy_eV_per_atom": -0.527, "structure_is_from": "Alexandria"}, {"formula": "ScPd", "space_group": "Pm-3m", "share_of_atoms": 0.222, "formation_energy_eV_per_atom": -0.908, "structure_is_from": "the Materials Project"}], "energy_above_that_mixture_meV_per_atom": -50}, "structure": {"origin_choice": 2, "cell": {"a": 12.447}, "sites": [["Sc", "16c", 0, 0, 0], ["Sc", "48f", 0.441, 0.125, 0.125], ["Pd", "32e", 0.2145, 0.2145, 0.2145]], "relaxed_in": "r²SCAN", "before_relaxation": {"source": "a calculated one from the Materials Project", "space_group": "Fd-3m", "origin_choice": 2, "cell": {"a": 12.468}, "sites": [["Sc", "16c", 0, 0, 0], ["Sc", "48f", 0.4408, 0.125, 0.125], ["Pd", "32e", 0.2149, 0.2149, 0.2149]]}}, "notes_on_the_results": {"notes": ["The formation energy is relative to hcp Sc (ferromagnetic in r²SCAN, unlike the real metal; the moments lower it by about 40 meV per atom) and fcc Pd (ferromagnetic in r²SCAN, unlike the real metal; the moments lower it by about 10 meV per atom).", "Learned potentials relaxed some other structures of this formula and put them higher, and DFT didn't calculate them, so one may still be lower. The nearest is in space group Pnma, and is estimated to lie about 5 meV per atom higher.", "The relaxed crystal is itself among the listed phases, one from the Materials Project, and the Materials Project or the COD lists a sample in its space group.", "No lower state came from starting with parallel or opposed spins."]}, "run_times": {"relaxation_and_ground_state": ["The learned potential PET-MAD, first guess at the structure, which DFT may not use (24 atoms): 13 s on 4 vCPUs (AMD EPYC).", "r²SCAN single point, 5 runs (24 atoms): from 17 s (4×4×4 k-mesh, light settings) to 36 s (4×4×4 k-mesh, spin-polarised, light settings) on 4 vCPUs (AMD EPYC), summing to 2.5 min.", "r²SCAN single point, 3 runs: from 10 s (24 atoms, 6×6×6 k-mesh) to 66 s (48 atoms, 32 k-points, spin-polarised, light settings) on 16 vCPUs (AMD EPYC), summing to 94 s.", "r²SCAN relaxation (24 atoms, 5×5×5 k-mesh, 4 steps): 12 s on 16 vCPUs (AMD EPYC).", "r²SCAN single point with band energies (24 atoms, 5×5×5 k-mesh, bands at 32 k-points): 18 s on 16 vCPUs (AMD EPYC).", "Together these used 44 vCPU-minutes."]}}